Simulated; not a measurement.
{"material": "amorphous Si₈₉Ti₁₁ oxide", "family": "silicate glasses and oxynitrides", "design": {"base": "Si", "second": "Ti", "second_percent": 11, "third": null, "third_percent": 0, "fourth": null, "fourth_percent": 0, "nitrogen": 0}, "nominal_atomic_percent": {"O": 66.67, "Si": 29.67, "Ti": 3.67}, "method": "One cell of this glass, which learned potentials quenched from the melt and DFT then relaxed. One cell's values scatter about the glass's. Springs kept the hot anions from pairing. So fast a quench leaves more disorder than a real glass has, and the composition may really crystallise or unmix. VASP then calculated the cells in r²SCAN+rVV10 at one k-point, without spin. A cell counts as relaxed if no force is over 0.15 eV/Å. A learned potential proposes how the ions follow a strain or a field, and directions in which it slides are pinned. That can leave one cell's modulus a fifth too high. The moduli are Voigt's averages, an upper bound. Neighbours are counted within 1.32 times the cation's usual distance to its three nearest anions, and their means are over the cations. The mean bond length averages each kind of bond's median. The formation energy is from the elements' crystals and molecules, whose runs had their own cutoff and k-meshes, with no correction. The electrons' responses are plain r²SCAN's. The spectrum is of independent electrons on a finer mesh, with the empty bands raised by HSE06's shift. Tauc's line is fitted where α is 30,000 to 100,000 per cm, and no gap is given where it ends well below the cells' lowest transitions. The index is at 633 nm, from ε∞ in a finite field, with that spectrum's dispersion.", "check_against_measurements": {"summary": "Against measurements on dense films and bulk glasses of oxides and oxynitrides, this method's mean error, and its root-mean-square error in a change, were: density 1% low and 5% (45 cases); Young's modulus 18% low and 21% (29 cases); index 1% high and 3% (34 cases); dielectric constant κ 3% low and 37% (76 cases); Tauc gap 13% low and 23% (31 cases, and 1 with no value). Over amorphous materials of all sorts, they were 1% high and 2% for 50 bond lengths, and 1% high and 13% for 53 coordination numbers. No formation energy or thermal conductivity was compared.", "properties": {"density": {"bar": "met", "least_change_taken_as_resolved": "12%"}, "Young's modulus": {"bar": "missed, with an error in a change of 21% (23% among films), against a bar of 11% and 64% for predicting no change", "least_change_taken_as_resolved": "26%"}, "refractive index": {"bar": "missed, with an error in a change of 4.1% among films, against a bar of 3.5% and 19% for predicting no change", "least_change_taken_as_resolved": "7%"}, "dielectric constant κ": {"bar": "missed, with an error in a change of 37% (45% among films), against a bar of 15% and 90% for predicting no change", "least_change_taken_as_resolved": "57%"}, "Tauc gap": {"bar": "missed, with an error in a change of 23%, against a bar of 9% and 39% for predicting no change", "least_change_taken_as_resolved": "26%"}, "mean bond length": {"bar": "missed, with an error in a change of 2.7% among films, against a bar of 2% and 22% for predicting no change", "least_change_taken_as_resolved": "4%"}, "mean coordination number": {"bar": "missed, with an error in a change of 13% (15% among films), against a bar of 10% and 69% for predicting no change", "least_change_taken_as_resolved": "17%"}}}, "atoms_in_the_cell": {"O": 66, "Si": 29, "Ti": 4}, "density_g_per_cm3": 2.466, "youngs_modulus_gpa": 73.855, "mean_coordination": 4.121, "mean_bond_length_angstrom": 1.651, "formation_energy_ev_per_atom": -3.004, "bulk_modulus_gpa": 45.898, "shear_modulus_gpa": 29.978, "failures": [], "structure_from_the_learned_potential": {"cubic_cell_side_angstrom": 11.195, "positions_angstrom": {"O": [[9.447, 9.688, 9.126], [4.227, 10.609, 4.041], [3.877, 10.634, 6.652], [10.638, 4.392, 6.674], [8.692, 0.763, 9.765], [8.775, 2.005, 2.96], [0.598, 8.597, 9.207], [11.126, 4.729, 1.185], [10.499, 9.156, 6.878], [1.773, 4.303, 5.161], [8.091, 5.58, 5.929], [5.878, 0.38, 2.14], [7.352, 4.232, 3.861], [6.939, 7.342, 9.389], [2.731, 10.11, 8.954], [4.941, 8.769, 8.188], [6.416, 9.379, 3.515], [7.908, 5.252, 0.187], [5.573, 5.082, 1.323], [2.628, 8.353, 7.008], [7.45, 6.927, 3.623], [8.037, 0.008, 7.31], [6.275, 3.882, 10.059], [8.672, 8.903, 4.848], [2.696, 6.744, 4.896], [1.788, 10.85, 5.068], [8.382, 4.957, 8.663], [2.954, 2.489, 9.679], [1.304, 10.462, 2.471], [5.105, 8.493, 10.763], [4.337, 9.419, 1.807], [7.332, 2.606, 7.964], [9.706, 7.104, 8.424], [8.74, 2.59, 5.44], [0.026, 9.079, 4.354], [6.008, 4.808, 7.64], [3.344, 4.999, 2.973], [10.266, 0.186, 1.321], [4.567, 3.787, 5.696], [5.707, 5.969, 5.196], [0.793, 10.612, 10.894], [0.865, 5.866, 3.296], [10.203, 2.435, 11.19], [2.496, 8.741, 11.162], [8.526, 8.806, 2.15], [9.9, 4.354, 3.663], [6.105, 1.629, 5.53], [10.682, 0.437, 3.886], [4.363, 2.006, 0.749], [1.775, 2.38, 0.772], [0.424, 1.481, 9.127], [3.915, 6.038, 7.094], [0.008, 2.506, 2.227], [3.729, 6.913, 1.249], [6.769, 2.819, 1.218], [10.262, 6.933, 5.7], [6.868, 10.007, 9.416], [9.821, 6.611, 2.334], [1.62, 3.364, 7.645], [3.324, 4.425, 0.348], [10.989, 8.745, 1.258], [9.239, 7.538, 11.074], [3.485, 1.6, 5.184], [1.368, 6.016, 7.105], [5.058, 2.579, 3.285], [0.757, 3.828, 10.224]], "Si": [[7.172, 5.685, 4.592], [1.418, 2.813, 9.158], [7.761, 8.51, 3.552], [5.051, 5.137, 6.418], [4.832, 2.432, 4.883], [3.566, 9.471, 7.706], [6.649, 4.244, 0.42], [7.004, 4.041, 8.618], [10.149, 8.515, 5.424], [3.928, 8.386, 0.655], [0.347, 3.244, 0.649], [5.976, 8.654, 9.429], [5.237, 10.257, 2.849], [5.542, 1.949, 1.864], [0.291, 10.251, 1.24], [3.982, 5.343, 1.5], [1.068, 4.471, 6.626], [10.389, 8.599, 8.397], [10.219, 1.341, 2.599], [1.678, 9.492, 10.001], [2.203, 5.44, 4.051], [9.627, 7.884, 1.397], [8.205, 10.715, 8.845], [8.702, 3.3, 3.968], [0.667, 10.517, 3.988], [10.715, 5.304, 2.624], [3.149, 2.825, 0.068], [2.641, 6.83, 6.516], [3.349, 0.01, 5.237]], "Ti": [[8.361, 6.399, 9.989], [7.618, 1.627, 6.504], [9.537, 5.781, 6.937], [10.391, 0.932, 10.368]]}}, "structure_relaxed_by_dft": {"cubic_cell_side_angstrom": 11.156, "positions_angstrom": {"O": [[9.484, 9.733, 9.109], [4.18, 10.615, 4.012], [3.866, 10.604, 6.623], [10.581, 4.336, 6.669], [8.585, 0.785, 9.746], [8.71, 2.014, 2.938], [0.62, 8.541, 9.233], [11.095, 4.715, 1.148], [10.535, 9.124, 6.88], [1.728, 4.264, 5.116], [8.074, 5.561, 5.916], [5.89, 0.348, 2.137], [7.295, 4.238, 3.85], [6.875, 7.24, 9.305], [2.717, 10.097, 8.919], [4.897, 8.713, 8.151], [6.406, 9.38, 3.616], [7.915, 5.221, 0.189], [5.563, 5.054, 1.313], [2.583, 8.325, 6.98], [7.459, 6.931, 3.617], [8.034, 11.145, 7.254], [6.264, 3.876, 10.012], [8.665, 8.88, 4.91], [2.688, 6.691, 4.891], [1.757, 10.844, 5.07], [8.376, 4.939, 8.625], [2.927, 2.39, 9.634], [1.299, 10.455, 2.463], [5.107, 8.442, 10.733], [4.382, 9.309, 1.856], [7.351, 2.578, 7.934], [9.665, 7.106, 8.422], [8.727, 2.601, 5.416], [0.042, 9.036, 4.333], [5.997, 4.756, 7.585], [3.329, 4.956, 2.953], [10.209, 0.2, 1.306], [4.54, 3.838, 5.604], [5.696, 6.025, 5.201], [0.802, 10.616, 10.853], [0.861, 5.863, 3.26], [10.145, 2.432, 11.133], [2.517, 8.768, 0.009], [8.522, 8.856, 2.211], [9.84, 4.373, 3.618], [6.085, 1.66, 5.502], [10.609, 0.432, 3.875], [4.355, 1.93, 0.726], [1.756, 2.328, 0.77], [0.375, 1.44, 9.062], [3.901, 6.025, 7.104], [11.146, 2.506, 2.222], [3.69, 6.849, 1.205], [6.757, 2.788, 1.197], [10.265, 6.891, 5.702], [6.873, 9.903, 9.351], [9.78, 6.615, 2.275], [1.623, 3.306, 7.595], [3.327, 4.346, 0.335], [10.944, 8.743, 1.216], [9.078, 7.621, 11.044], [3.459, 1.634, 5.189], [1.356, 5.954, 7.094], [5.027, 2.555, 3.245], [0.776, 3.784, 10.168]], "Si": [[7.149, 5.695, 4.586], [1.401, 2.744, 9.099], [7.757, 8.521, 3.607], [5.032, 5.148, 6.39], [4.807, 2.451, 4.848], [3.536, 9.438, 7.669], [6.645, 4.221, 0.416], [7.003, 4.018, 8.572], [10.156, 8.475, 5.436], [3.938, 8.335, 0.67], [0.343, 3.22, 0.631], [5.946, 8.578, 9.376], [5.235, 10.211, 2.879], [5.536, 1.907, 1.84], [0.291, 10.248, 1.229], [3.964, 5.289, 1.479], [1.049, 4.415, 6.592], [10.384, 8.585, 8.402], [10.154, 1.344, 2.59], [1.69, 9.481, 9.99], [2.185, 5.405, 4.022], [9.563, 7.92, 1.392], [8.176, 10.684, 8.803], [8.654, 3.314, 3.946], [0.653, 10.491, 3.979], [10.671, 5.31, 2.579], [3.136, 2.749, 0.056], [2.616, 6.793, 6.511], [3.32, 0.042, 5.226]], "Ti": [[8.327, 6.389, 9.959], [7.611, 1.617, 6.461], [9.512, 5.751, 6.936], [10.301, 0.921, 10.315]]}}, "run_times": ["melt and quench on the learned potential PET-MAD-S 1.6 (with VASP's single points, to correct its pressure), 4 runs (99 to 102 atoms): 4,987 to 5,962 s each on 4 vCPUs (AMD EPYC).", "r²SCAN+rVV10 relaxation in VASP, 6 runs (99 to 102 atoms): 333 to 955 s each on 16 vCPUs (AMD EPYC, Intel Xeon).", "r²SCAN response to a field in VASP, 4 runs (99 to 102 atoms): 738 to 2,007 s each on 16 vCPUs (AMD EPYC, Intel Xeon).", "r²SCAN response to a field in VASP (again, by damped steps, as the Born charges had missed their sum rule), 2 runs (99 to 102 atoms): 1,558 to 2,524 s each on 16 vCPUs (AMD EPYC).", "r²SCAN+rVV10 force constants in VASP, 4 runs (99 to 102 atoms): 476 to 760 s each on 16 vCPUs (AMD EPYC, Intel Xeon).", "r²SCAN+rVV10 elastic constants in VASP, 6 runs (99 to 102 atoms): 838 to 1,487 s each on 16 vCPUs (AMD EPYC, Intel Xeon).", "HSE06 levels in VASP, 4 runs (99 to 102 atoms): 134 to 180 s each on 16 vCPUs (AMD EPYC, Intel Xeon).", "r²SCAN optical spectrum in VASP, 4 runs (99 to 102 atoms): 474 to 661 s each on 16 vCPUs (AMD EPYC, Intel Xeon).", "melt and quench on the learned potential PET-MAD-S 1.6, 2 runs (99 atoms): 7,281 to 7,884 s each on 4 vCPUs (AMD EPYC)."]}